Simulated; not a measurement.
{"formula": "OsO2", "space_group": "P4_2/mnm", "property": "relaxed structure and ground state", "method": {"name": "B3LYP", "program": "dft", "in_general": "The crystal is relaxed with density functional theory in a plane-wave PAW code, using B3LYP, a hybrid functional that was fitted to molecules, with a fifth of exact exchange, with spin. DFT starts from a learned potential's guess (PET-MAD or PET-OMat) where that lies near the starting structure, and from the starting structure too where the guess goes far. A few collinear magnetic orders are tried wherever a moment survives, and the relaxation keeps the starting symmetry unless such an order lowers it. All this is at 0 K, for perfectly ordered crystals, without zero-point energy, spin–orbit coupling, a Hubbard U or long-range dispersion forces. Here r²SCAN relaxes each crystal first and searches its magnetic orders. B3LYP then relaxes it again on a coarser k-mesh, and its energy is corrected to the usual mesh by the change that r²SCAN shows between the two. In HSE06, where we tested it, that leaves an error of about 2 meV per atom in an insulator, and up to 20 in a metal. Where both functionals give a crystal no moments and a gap of over 0.15 eV, and r²SCAN shows that the coarser mesh displaces its structure, that is corrected in the same way."}, "caution": "Some of these results are doubtful; see the notes after them.", "structure": {"cell": {"a": 4.551, "c": 3.201}, "sites": [["Os", "2a", 0, 0, 0], ["O", "4f", 0.306, 0.306, 0]], "relaxed_in": "B3LYP", "starting_structure": "a measured one from the Crystallography Open Database", "before_relaxation": {"space_group": "P4_2/mnm", "cell": {"a": 4.5, "c": 3.184}, "sites": [["Os", "2a", 0, 0, 0], ["O", "4f", 0.3081, 0.3081, 0]]}}, "values": {"volume_Å3_per_atom": 11.05, "density_g_per_cm3": 11.13, "formation_energy_eV_per_atom": -1.084, "band_gap_eV": 0.64, "least_direct_gap_eV": 0.7, "magnetic_order": "antiferromagnetic", "net_spin_moment_μB_per_formula_unit": 0.0, "largest_atomic_spin_moment_μB": 0.86}, "measured": ["Measured at an unlisted temperature: a = 4.500 Å and c = 3.184 Å (Baur and Khan, Acta Crystallographica B, 1971; COD 9007542). The relaxed volume is 2.8% larger. In the measured cell, the relaxed fractional coordinates put every atom within 0.02 Å of its measured place."], "notes_on_the_results": {"notes": ["Relaxed OsO₂: space group P4_2/mnm, 6 atoms in the primitive cell, 11.05 Å³ per atom, 11.13 g/cm³", "Neighbours: Os has 6 O (2 at 1.97 and 4 at 2.03 Å) [OsO₆ octahedron, angles 76 to 104°]. O has 3 Os (1 at 1.97 and 2 at 2.03 Å). The shortest Os–Os distance is 3.20 Å.", "Formation energy: −1.084 eV per atom, from hcp Os (space group P6_3/mmc) and O₂ molecules.", "Magnetism: antiferromagnetic, with no net moment. Spins are parallel out to 3.20 Å, and opposed in all of the Os–Os pairs at 3.59 Å and in none at 4.55 Å. The spins form alternating (100) layers, 2.3 Å apart. The moments within atomic spheres, whose radii are about 0.4 of each atom's shortest bond and so grow with it, are Os ±0.86 μB. r²SCAN's lowest order has no gap, and this order is the lowest with opposed spins that a search in r²SCAN with a U found. B3LYP didn't give both parallel and opposed spins in states that can be compared, so no energy between orders is given.", "The d or f electrons can settle in several states. Started from orbitals that a U had ordered, they end 33 meV per atom lower than from the usual start, before B3LYP moves any atom, and that state is given. The U itself isn't in the result.", "B3LYP began from r²SCAN's result, and ran on a coarser k-mesh. r²SCAN makes this crystal a metal, unlike B3LYP, so it can't correct the energy for that mesh, which may leave it off by a few meV per atom.", "r²SCAN had relaxed the crystal to 10.62 Å³ per atom.", "Band gap (B3LYP): 0.64 eV, indirect, from a point near k = (0.49, 0.49, 0) to Γ. The least direct gap is 0.70 eV, at a point near k = (0.49, 0.49, 0). Here k is in the reciprocal axes of the conventional cell. On this structure r²SCAN has no gap."]}, "run_times": {"this_calculation": ["r²SCAN single point, 17 runs: from 3 s (6 atoms, 300 k-points, light settings) to 14 s (6 atoms, 1,296 k-points, spin-polarised) on 4 vCPUs (AMD EPYC), summing to 1.8 min.", "r²SCAN single point (12 atoms, 192 k-points, spin-polarised, light settings): 7 s on 16 vCPUs (AMD EPYC).", "r²SCAN relaxation (6 atoms, 588 k-points, 6 steps): 9 s on 4 vCPUs (AMD EPYC).", "r²SCAN relaxation, 2 runs (6 atoms, 588 k-points, spin-polarised, 2 steps): 4 to 7 s each on 16 vCPUs (AMD EPYC).", "r²SCAN+U single point, 20 runs: from 3 s (6 atoms, 300 k-points, light settings) to 9 s (6 atoms, 1,408 k-points, spin-polarised) on 4 vCPUs (AMD EPYC), summing to 1.8 min.", "r²SCAN+U single point, 2 runs (spin-polarised, light settings): 6 s (12 atoms, 192 k-points) and 16 s (24 atoms, 128 k-points) on 16 vCPUs.", "r²SCAN+U search for the lowest filling of the orbitals, 2 runs (6 atoms, 54 k-points, spin-polarised, light settings): 2 to 30 s each on 4 vCPUs (AMD EPYC).", "B3LYP single point, 9 runs (6 atoms, 250 k-points): from 23 s to 2.5 min (spin-polarised) on 16 vCPUs, summing to 12 min.", "PBEsol+U single point, 12 runs (6 atoms, 54 k-points, spin-polarised): 3 to 4 s each on 4 vCPUs (AMD EPYC), summing to 37 s.", "PBEsol+U search for the lowest filling of the orbitals, 3 runs (6 atoms, 54 k-points, spin-polarised, light settings): 5 to 16 s each on 4 vCPUs (AMD EPYC), summing to 26 s.", "B3LYP relaxation (6 atoms, 250 k-points, spin-polarised, 5 steps): 3.0 min on 16 vCPUs (Intel Xeon).", "r²SCAN single point with band energies (6 atoms, 1,296 k-points, bands at 504 k-points, spin-polarised): 18 s on 16 vCPUs (Intel Xeon).", "B3LYP single point with band energies, 5 runs (6 atoms, 250 k-points, spin-polarised): from 2.2 min to 4.1 min (both of those: bands at 17 k-points) on 16 vCPUs (Intel Xeon), summing to 16 min.", "Together these used 8.7 vCPU-hours."]}}